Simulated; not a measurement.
{"formula": "Mg48Si34O85(OH)62", "space_group": "Pm", "property": "relaxed structure and ground state", "method": {"name": "r²SCAN+D4", "program": "dft", "in_general": "The crystal is relaxed with density functional theory in a plane-wave PAW code, using r²SCAN+D4, with spin. That is r²SCAN, a meta-GGA functional, with the D4 correction for dispersion forces. DFT starts from a learned potential's guess (PET-MAD or PET-OMat) where that lies near the starting structure, and from the starting structure too where the guess goes far. A few collinear magnetic orders are tried wherever a moment survives, and the relaxation keeps the starting symmetry unless such an order lowers it. All this is at 0 K, for perfectly ordered crystals, without zero-point energy, spin–orbit coupling or a Hubbard U. D4 adds an attraction between pairs of atoms, whose strength goes by their elements, their numbers of neighbours and their estimated charges, and a term for triples. For many elements the pairs' strength can change abruptly with the number of neighbours, which put steps of up to 40 meV per atom in the energies of their measured crystals as we scaled the cells. Such steps turned up with Be, Na, Mg, K, Ca, Cr, Mn, Fe, Co, Ni, Rb, Sr, Tc, Ru, Pd, In, Sn, Cs, Ba, Eu, Re, Os, Tl and Pb, though seldom with some of them. Smaller ones, of up to about 7 meV per atom, also turned up with some of the other elements, most often Mo and W."}, "notes": ["The dispersion term of r²SCAN+D4 can change abruptly with an atom's number of neighbours. As we scaled measured crystals' cells, this put steps of up to 29 meV per atom in the energies of some with Mg. We didn't check this crystal or its elements' references for such a step. One could make its cell and energy wrong."], "values": {"volume_Å3_per_atom": 9.88, "density_g_per_cm3": 2.62, "formation_energy_eV_per_atom": -2.488, "band_gap_eV": 5.16, "least_direct_gap_eV": 5.16, "magnetic_order": "none"}, "structure": {"cell": {"a": 7.212, "b": 9.214, "c": 43.284, "beta": 91.2}, "sites": [["Mg", "1a", 0, 0, 0], ["Mg", "1a", -0.0008, 0, 0.2498], ["Mg", "1a", 0.0223, 0, 0.1247], ["Mg", "1a", 0.8232, 0, 0.6263], ["Mg", "1a", 0.8307, 0, 0.5017], ["Mg", "1a", 0.8549, 0, 0.7507], ["Mg", "1a", 0.9009, 0, 0.3765], ["Mg", "1a", 0.9304, 0, 0.8753], ["Mg", "1b", 0.0172, 0.5, 0.0623], ["Mg", "1b", 0.0168, 0.5, 0.1872], ["Mg", "1b", 0.822, 0.5, 0.5641], ["Mg", "1b", 0.8335, 0.5, 0.6885], ["Mg", "1b", 0.8515, 0.5, 0.4391], ["Mg", "1b", 0.8874, 0.5, 0.8131], ["Mg", "1b", 0.9537, 0.5, 0.3124], ["Mg", "1b", 0.9712, 0.5, 0.9376], ["Mg", "2c", -0.0089, 0.3343, 0.25], ["Mg", "2c", 0.0024, 0.3344, 1.0004], ["Mg", "2c", 0.0167, 0.1657, 0.0627], ["Mg", "2c", 0.0133, 0.1657, 0.1875], ["Mg", "2c", 0.0204, 0.3343, 0.1251], ["Mg", "2c", 0.8241, 0.3342, 0.626], ["Mg", "2c", 0.8245, 0.1658, 0.5637], ["Mg", "2c", 0.8333, 0.1657, 0.6882], ["Mg", "2c", 0.835, 0.3342, 0.5013], ["Mg", "2c", 0.852, 0.3344, 0.7504], ["Mg", "2c", 0.8607, 0.1658, 0.4389], ["Mg", "2c", 0.8877, 0.1664, 0.8125], ["Mg", "2c", 0.8977, 0.3343, 0.3759], ["Mg", "2c", 0.9307, 0.3355, 0.8753], ["Mg", "2c", 0.9571, 0.1658, 0.313], ["Mg", "2c", 0.9709, 0.1663, 0.9381], ["H", "1a", 0.1134, 0, 0.5455], ["H", "1a", 0.117, 0, 0.6674], ["H", "1a", 0.159, 0, 0.4239], ["H", "1a", 0.1622, 0, 0.7895], ["H", "1a", 0.2216, 0, 0.9146], ["H", "1a", 0.2412, 0, 0.2943], ["H", "1a", 0.2776, 0, 0.0394], ["H", "1a", 0.2842, 0, 0.1663], ["H", "1a", 0.5567, 0, 0.5856], ["H", "1a", 0.5745, 0, 0.7118], ["H", "1a", 0.5829, 0, 0.4576], ["H", "1a", 0.638, 0, 0.8361], ["H", "1a", 0.6692, 0, 0.3312], ["H", "1a", 0.6952, 0, 0.9607], ["H", "1a", 0.7231, 0, 0.2046], ["H", "1a", 0.7318, 0, 0.0828], ["H", "1b", 0.1106, 0.5, 0.6065], ["H", "1b", 0.1267, 0.5, 0.4846], ["H", "1b", 0.1324, 0.5, 0.7284], ["H", "1b", 0.1977, 0.5, 0.8528], ["H", "1b", 0.1859, 0.5, 0.3574], ["H", "1b", 0.2577, 0.5, 0.9761], ["H", "1b", 0.2679, 0.5, 0.2307], ["H", "1b", 0.2865, 0.5, 0.1028], ["H", "1b", 0.5606, 0.5, 0.6487], ["H", "1b", 0.5629, 0.5, 0.5222], ["H", "1b", 0.5985, 0.5, 0.7749], ["H", "1b", 0.6129, 0.5, 0.3939], ["H", "1b", 0.6631, 0.5, 0.8974], ["H", "1b", 0.6948, 0.5, 0.2651], ["H", "1b", 0.7208, 0.5, 0.0218], ["H", "1b", 0.7327, 0.5, 0.1437], ["H", "2c", 0.2228, 0.3276, 0.9147], ["H", "2c", 0.23, 0.3259, 0.2941], ["H", "2c", 0.2583, 0.1708, 0.9784], ["H", "2c", 0.2789, 0.3266, 0.0418], ["H", "2c", 0.2671, 0.1779, 0.2301], ["H", "2c", 0.283, 0.3241, 0.1672], ["H", "2c", 0.2864, 0.1746, 0.1046], ["H", "2c", 0.5642, 0.1767, 0.5213], ["H", "2c", 0.5572, 0.3246, 0.5839], ["H", "2c", 0.5602, 0.174, 0.6465], ["H", "2c", 0.5728, 0.3272, 0.7092], ["H", "2c", 0.5838, 0.3209, 0.4583], ["H", "2c", 0.5979, 0.1702, 0.7727], ["H", "2c", 0.6245, 0.1737, 0.3941], ["H", "2c", 0.6373, 0.3277, 0.8364], ["Si", "2c", 0.2065, 0.1656, 0.6068], ["Si", "2c", 0.2091, 0.3348, 0.5465], ["Si", "2c", 0.2128, 0.3343, 0.6671], ["Si", "2c", 0.2219, 0.1645, 0.4864], ["Si", "2c", 0.2285, 0.1655, 0.7274], ["Si", "2c", 0.2461, 0.3366, 0.4269], ["Si", "2c", 0.254, 0.3352, 0.7871], ["Si", "2c", 0.2979, 0.1648, 0.8466], ["Si", "2c", 0.2935, 0.1656, 0.3676], ["Si", "2c", 0.5621, 0.1649, 0.9033], ["Si", "2c", 0.5594, 0.3345, 0.3217], ["Si", "2c", 0.6027, 0.3353, 0.9628], ["Si", "2c", 0.6053, 0.1645, 0.2626], ["Si", "2c", 0.6244, 0.1655, 0.0225], ["Si", "2c", 0.6266, 0.3346, 0.203], ["Si", "2c", 0.6357, 0.3343, 0.0827], ["Si", "2c", 0.6365, 0.1656, 0.1429], ["O", "1a", -0.0193, 0, 0.5442], ["O", "1a", -0.0158, 0, 0.6673], ["O", "1a", 0.027, 0, 0.4208], ["O", "1a", 0.0296, 0, 0.7904], ["O", "1a", 0.0881, 0, 0.9145], ["O", "1a", 0.1082, 0, 0.2951], ["O", "1a", 0.1449, 0, 0.041], ["O", "1a", 0.1514, 0, 0.1674], ["O", "1a", 0.2902, 0, 0.605], ["O", "1a", 0.3072, 0, 0.4861], ["O", "1a", 0.3102, 0, 0.7243], ["O", "1a", 0.3664, 0, 0.8382], ["O", "1a", 0.3623, 0, 0.3733], ["O", "1a", 0.493, 0, 0.9117], ["O", "1a", 0.519, 0, 0.2658], ["O", "1a", 0.5528, 0, 0.1457], ["O", "1a", 0.5426, 0, 0.0259], ["O", "1a", 0.6895, 0, 0.5843], ["O", "1a", 0.7071, 0, 0.7101], ["O", "1a", 0.7159, 0, 0.4577], ["O", "1a", 0.7715, 0, 0.8362], ["O", "1a", 0.8023, 0, 0.3312], ["O", "1a", 0.8279, 0, 0.96], ["O", "1a", 0.8557, 0, 0.2065], ["O", "1a", 0.8646, 0, 0.0832], ["O", "1b", -0.0058, 0.5, 0.4826], ["O", "1b", -0.0003, 0.5, 0.7288], ["O", "1b", 0.0649, 0.5, 0.8521], ["O", "1b", 0.0529, 0.5, 0.3577], ["O", "1b", 0.1249, 0.5, 0.9777], ["O", "1b", 0.1348, 0.5, 0.231], ["O", "1b", 0.1538, 0.5, 0.1042], ["O", "1b", 0.2936, 0.5, 0.5452], ["O", "1b", 0.2957, 0.5, 0.6649], ["O", "1b", 0.3336, 0.5, 0.7824], ["O", "1b", 0.3315, 0.5, 0.4286], ["O", "1b", 0.48, 0.5, 0.3238], ["O", "1b", 0.5229, 0.5, 0.9677], ["O", "1b", 0.5421, 0.5, 0.206], ["O", "1b", 0.5527, 0.5, 0.0855], ["O", "1b", 0.6932, 0.5, 0.6472], ["O", "1b", 0.6957, 0.5, 0.5212], ["O", "1b", 0.7313, 0.5, 0.7732], ["O", "1b", 0.7459, 0.5, 0.3937], ["O", "1b", 0.7958, 0.5, 0.8984], ["O", "1b", 0.8267, 0.5, 0.2683], ["O", "1b", 0.8536, 0.5, 0.0217], ["O", "1b", 0.8655, 0.5, 0.1449], ["O", "1b", 0.9777, 0.5, 0.6058], ["O", "2c", -0.0144, 0.1661, 0.606], ["O", "2c", -0.0117, 0.3342, 0.5445], ["O", "2c", -0.008, 0.3336, 0.6674], ["O", "2c", 0.0015, 0.1653, 0.4831], ["O", "2c", 0.008, 0.1666, 0.7288], ["O", "2c", 0.0266, 0.3359, 0.4216], ["O", "2c", 0.0342, 0.3333, 0.79], ["O", "2c", 0.0768, 0.1717, 0.3587], ["O", "2c", 0.0802, 0.1674, 0.853], ["O", "2c", 0.0899, 0.3319, 0.9149], ["O", "2c", 0.0973, 0.3326, 0.2945], ["O", "2c", 0.1252, 0.1666, 0.978], ["O", "2c", 0.1345, 0.1688, 0.2308], ["O", "2c", 0.1459, 0.3326, 0.0413], ["O", "2c", 0.1501, 0.332, 0.1675], ["O", "2c", 0.1534, 0.1676, 0.1043], ["O", "2c", 0.291, 0.258, 0.578], ["O", "2c", 0.2932, 0.2416, 0.6381], ["O", "2c", 0.2984, 0.243, 0.5181], ["O", "2c", 0.3045, 0.2594, 0.6981], ["O", "2c", 0.3162, 0.2538, 0.4583], ["O", "2c", 0.3257, 0.2379, 0.7582], ["O", "2c", 0.3561, 0.2685, 0.8179], ["O", "2c", 0.3487, 0.2536, 0.399], ["O", "2c", 0.431, 0.2223, 0.8748], ["O", "2c", 0.4306, 0.233, 0.3425], ["O", "2c", 0.5021, 0.2693, 0.9319], ["O", "2c", 0.5098, 0.274, 0.2871], ["O", "2c", 0.5293, 0.2363, 0.9914], ["O", "2c", 0.5361, 0.23, 0.2292], ["O", "2c", 0.5465, 0.262, 0.0512], ["O", "2c", 0.5496, 0.2656, 0.1704], ["O", "2c", 0.5532, 0.2371, 0.111], ["O", "2c", 0.69, 0.3323, 0.5842], ["O", "2c", 0.6931, 0.1674, 0.647], ["O", "2c", 0.6969, 0.1681, 0.5212], ["O", "2c", 0.7058, 0.3327, 0.7098], ["O", "2c", 0.7162, 0.3311, 0.4579], ["O", "2c", 0.7309, 0.1664, 0.7729], ["O", "2c", 0.7571, 0.1673, 0.3943], ["O", "2c", 0.7701, 0.332, 0.8358], ["O", "2c", 0.7803, 0.1674, 0.8975], ["O", "2c", 0.7769, 0.329, 0.3301], ["O", "2c", 0.8228, 0.3333, 0.9604], ["O", "2c", 0.8251, 0.1636, 0.2675], ["O", "2c", 0.8451, 0.1664, 0.0216], ["O", "2c", 0.8472, 0.3349, 0.206], ["O", "2c", 0.8574, 0.1657, 0.1446], ["O", "2c", 0.8566, 0.3339, 0.0831]], "relaxed_in": "r²SCAN+D4", "starting_structure": "a measured one from the Crystallography Open Database", "before_relaxation": {"space_group": "Pm", "cell": {"a": 7.263, "b": 9.251, "c": 43.505, "beta": 91.32}, "sites": [["Mg", "1a", 0, 0, 0], ["Mg", "1a", 0.0065, 0, 0.2498], ["Mg", "1a", 0.0219, 0, 0.1245], ["Mg", "1a", 0.8448, 0, 0.6256], ["Mg", "1a", 0.8573, 0, 0.5014], ["Mg", "1a", 0.8692, 0, 0.7502], ["Mg", "1a", 0.9219, 0, 0.3759], ["Mg", "1a", 0.9344, 0, 0.8756], ["Mg", "1b", 0.0139, 0.5, 0.0623], ["Mg", "1b", 0.0186, 0.5, 0.1872], ["Mg", "1b", 0.8453, 0.5, 0.5637], ["Mg", "1b", 0.8519, 0.5, 0.6878], ["Mg", "1b", 0.8815, 0.5, 0.4389], ["Mg", "1b", 0.8974, 0.5, 0.813], ["Mg", "1b", 0.9692, 0.5, 0.3127], ["Mg", "1b", 0.9721, 0.5, 0.9379], ["Mg", "2c", 0.0014, 0.3338, 0.2498], ["Mg", "2c", 0.0011, 0.3336, 0.9999], ["Mg", "2c", 0.014, 0.1661, 0.0622], ["Mg", "2c", 0.0161, 0.1661, 0.1872], ["Mg", "2c", 0.0194, 0.3332, 0.1244], ["Mg", "2c", 0.8447, 0.3335, 0.6253], ["Mg", "2c", 0.8459, 0.1667, 0.5635], ["Mg", "2c", 0.8517, 0.1667, 0.6877], ["Mg", "2c", 0.8559, 0.3336, 0.5012], ["Mg", "2c", 0.8681, 0.3334, 0.75], ["Mg", "2c", 0.8794, 0.1657, 0.4388], ["Mg", "2c", 0.8963, 0.166, 0.8128], ["Mg", "2c", 0.921, 0.3336, 0.376], ["Mg", "2c", 0.9345, 0.3334, 0.8757], ["Mg", "2c", 0.9686, 0.1669, 0.3129], ["Mg", "2c", 0.9715, 0.1661, 0.9382], ["H", "1a", 0.1405, 0, 0.5445], ["H", "1a", 0.1405, 0, 0.6676], ["H", "1a", 0.1755, 0, 0.4204], ["H", "1a", 0.1815, 0, 0.7905], ["H", "1a", 0.2265, 0, 0.9153], ["H", "1a", 0.2555, 0, 0.2949], ["H", "1a", 0.2765, 0, 0.0413], ["H", "1a", 0.2845, 0, 0.1673], ["H", "1a", 0.5725, 0, 0.5842], ["H", "1a", 0.5845, 0, 0.7096], ["H", "1a", 0.5985, 0, 0.4579], ["H", "1a", 0.6355, 0, 0.8355], ["H", "1a", 0.6605, 0, 0.3304], ["H", "1a", 0.6875, 0, 0.9601], ["H", "1a", 0.7175, 0, 0.206], ["H", "1a", 0.7265, 0, 0.0832], ["H", "1b", 0.1325, 0.5, 0.6066], ["H", "1b", 0.1525, 0.5, 0.4822], ["H", "1b", 0.1535, 0.5, 0.729], ["H", "1b", 0.2105, 0.5, 0.8528], ["H", "1b", 0.2135, 0.5, 0.3575], ["H", "1b", 0.2605, 0.5, 0.9781], ["H", "1b", 0.2765, 0.5, 0.2302], ["H", "1b", 0.2845, 0.5, 0.1045], ["H", "1b", 0.5745, 0.5, 0.6464], ["H", "1b", 0.5785, 0.5, 0.521], ["H", "1b", 0.6095, 0.5, 0.7728], ["H", "1b", 0.6285, 0.5, 0.3937], ["H", "1b", 0.6535, 0.5, 0.8976], ["H", "1b", 0.6925, 0.5, 0.2674], ["H", "1b", 0.7105, 0.5, 0.0217], ["H", "1b", 0.7255, 0.5, 0.145], ["H", "2c", 0.2295, 0.3324, 0.9156], ["H", "2c", 0.2495, 0.3331, 0.295], ["H", "2c", 0.2625, 0.1679, 0.9787], ["H", "2c", 0.2785, 0.333, 0.0418], ["H", "2c", 0.2795, 0.1669, 0.2303], ["H", "2c", 0.2815, 0.333, 0.1671], ["H", "2c", 0.2845, 0.1688, 0.1042], ["H", "2c", 0.5745, 0.1671, 0.5208], ["H", "2c", 0.5755, 0.3332, 0.5842], ["H", "2c", 0.5765, 0.1661, 0.6468], ["H", "2c", 0.5835, 0.3339, 0.7097], ["H", "2c", 0.5995, 0.332, 0.4584], ["H", "2c", 0.6035, 0.1664, 0.7729], ["H", "2c", 0.6245, 0.167, 0.3941], ["H", "2c", 0.6355, 0.3321, 0.8356], ["Si", "2c", 0.2237, 0.1664, 0.6068], ["Si", "2c", 0.2259, 0.3341, 0.5465], ["Si", "2c", 0.2276, 0.334, 0.6672], ["Si", "2c", 0.2363, 0.1654, 0.487], ["Si", "2c", 0.2411, 0.1661, 0.7277], ["Si", "2c", 0.2642, 0.3342, 0.4275], ["Si", "2c", 0.2656, 0.3336, 0.7876], ["Si", "2c", 0.3015, 0.1654, 0.8468], ["Si", "2c", 0.3011, 0.1663, 0.3674], ["Si", "2c", 0.5653, 0.1646, 0.9033], ["Si", "2c", 0.5739, 0.3353, 0.3224], ["Si", "2c", 0.605, 0.3339, 0.9627], ["Si", "2c", 0.6117, 0.1656, 0.2631], ["Si", "2c", 0.624, 0.1663, 0.0222], ["Si", "2c", 0.6313, 0.3332, 0.2032], ["Si", "2c", 0.6352, 0.3326, 0.0825], ["Si", "2c", 0.6374, 0.1655, 0.1428], ["O", "1a", 0.0028, 0, 0.5445], ["O", "1a", 0.0045, 0, 0.6676], ["O", "1a", 0.0376, 0, 0.4204], ["O", "1a", 0.0417, 0, 0.7905], ["O", "1a", 0.0889, 0, 0.9153], ["O", "1a", 0.116, 0, 0.2949], ["O", "1a", 0.1405, 0, 0.0413], ["O", "1a", 0.1491, 0, 0.1673], ["O", "1a", 0.3033, 0, 0.6045], ["O", "1a", 0.3166, 0, 0.4851], ["O", "1a", 0.3227, 0, 0.7249], ["O", "1a", 0.3697, 0, 0.8394], ["O", "1a", 0.3748, 0, 0.3688], ["O", "1a", 0.4905, 0, 0.9124], ["O", "1a", 0.5205, 0, 0.2613], ["O", "1a", 0.5505, 0, 0.1436], ["O", "1a", 0.5535, 0, 0.0225], ["O", "1a", 0.7071, 0, 0.5842], ["O", "1a", 0.7215, 0, 0.7096], ["O", "1a", 0.7366, 0, 0.4579], ["O", "1a", 0.7726, 0, 0.8355], ["O", "1a", 0.7987, 0, 0.3304], ["O", "1a", 0.8263, 0, 0.9601], ["O", "1a", 0.856, 0, 0.206], ["O", "1a", 0.8641, 0, 0.0832], ["O", "1b", 0.0136, 0.5, 0.4822], ["O", "1b", 0.0164, 0.5, 0.729], ["O", "1b", 0.0731, 0.5, 0.8528], ["O", "1b", 0.0749, 0.5, 0.3575], ["O", "1b", 0.1242, 0.5, 0.9781], ["O", "1b", 0.1383, 0.5, 0.2302], ["O", "1b", 0.1491, 0.5, 0.1045], ["O", "1b", 0.3058, 0.5, 0.5451], ["O", "1b", 0.3102, 0.5, 0.6655], ["O", "1b", 0.3417, 0.5, 0.7827], ["O", "1b", 0.3438, 0.5, 0.4268], ["O", "1b", 0.4635, 0.5, 0.3174], ["O", "1b", 0.5265, 0.5, 0.9648], ["O", "1b", 0.5485, 0.5, 0.2056], ["O", "1b", 0.5545, 0.5, 0.0827], ["O", "1b", 0.711, 0.5, 0.6464], ["O", "1b", 0.716, 0.5, 0.521], ["O", "1b", 0.7479, 0.5, 0.7728], ["O", "1b", 0.7666, 0.5, 0.3937], ["O", "1b", 0.7926, 0.5, 0.8976], ["O", "1b", 0.8311, 0.5, 0.2674], ["O", "1b", 0.8494, 0.5, 0.0217], ["O", "1b", 0.863, 0.5, 0.145], ["O", "1b", 0.9961, 0.5, 0.6066], ["O", "2c", 0.003, 0.166, 0.6064], ["O", "2c", 0.0105, 0.3344, 0.5449], ["O", "2c", 0.014, 0.3332, 0.6681], ["O", "2c", 0.0183, 0.1665, 0.4834], ["O", "2c", 0.0206, 0.1664, 0.7293], ["O", "2c", 0.0428, 0.3328, 0.4215], ["O", "2c", 0.0468, 0.3329, 0.791], ["O", "2c", 0.0773, 0.1677, 0.3579], ["O", "2c", 0.0812, 0.168, 0.8536], ["O", "2c", 0.0902, 0.3324, 0.9156], ["O", "2c", 0.1121, 0.3331, 0.295], ["O", "2c", 0.1232, 0.1679, 0.9787], ["O", "2c", 0.1378, 0.1669, 0.2303], ["O", "2c", 0.1419, 0.333, 0.0418], ["O", "2c", 0.1466, 0.333, 0.1671], ["O", "2c", 0.1499, 0.1688, 0.1042], ["O", "2c", 0.307, 0.2624, 0.5773], ["O", "2c", 0.3106, 0.2381, 0.638], ["O", "2c", 0.3122, 0.2409, 0.5179], ["O", "2c", 0.3208, 0.2614, 0.6985], ["O", "2c", 0.3246, 0.2598, 0.4596], ["O", "2c", 0.3348, 0.233, 0.7588], ["O", "2c", 0.3638, 0.2664, 0.8179], ["O", "2c", 0.3855, 0.2453, 0.4027], ["O", "2c", 0.4425, 0.2237, 0.8748], ["O", "2c", 0.4725, 0.2343, 0.3458], ["O", "2c", 0.5034, 0.2647, 0.9323], ["O", "2c", 0.5158, 0.262, 0.2889], ["O", "2c", 0.5359, 0.247, 0.9923], ["O", "2c", 0.5441, 0.2375, 0.2306], ["O", "2c", 0.5508, 0.2533, 0.0511], ["O", "2c", 0.5533, 0.2586, 0.1709], ["O", "2c", 0.5568, 0.244, 0.1112], ["O", "2c", 0.7079, 0.3332, 0.5842], ["O", "2c", 0.7115, 0.1661, 0.6468], ["O", "2c", 0.7136, 0.1671, 0.5208], ["O", "2c", 0.7211, 0.3339, 0.7097], ["O", "2c", 0.7383, 0.332, 0.4584], ["O", "2c", 0.7434, 0.1664, 0.7729], ["O", "2c", 0.7616, 0.167, 0.3941], ["O", "2c", 0.7718, 0.3321, 0.8356], ["O", "2c", 0.7912, 0.1664, 0.8978], ["O", "2c", 0.7923, 0.3322, 0.3305], ["O", "2c", 0.825, 0.3338, 0.9604], ["O", "2c", 0.8309, 0.1652, 0.2679], ["O", "2c", 0.8511, 0.167, 0.0217], ["O", "2c", 0.8588, 0.333, 0.206], ["O", "2c", 0.8642, 0.1667, 0.1446], ["O", "2c", 0.8661, 0.3326, 0.0832]]}}, "measured": ["The calculation began from the structure of COD 9003103 (Capitani and Mellini, American Mineralogist, 2004)."], "notes_on_the_results": {"notes": ["Relaxed Mg₄₈Si₃₄O₈₅(OH)₆₂: space group Pm, 291 atoms in the primitive cell, 9.88 Å³ per atom, 2.62 g/cm³", "Neighbours: Mg1 to Mg32 have 6 O at 2.01 to 2.21 Å [MgO₆ octahedron, angles 82 to 102°]. H1, H2 and H16 to H18 have 1 O at 0.96 Å, and face 1 O at 2.79 to 2.86 Å (O–H···O 119°, beyond van der Waals contact). H3, H4, H14, H19, H21, H28 and H31 have 1 O at 0.96 Å, and face 1 O at 2.55 to 2.73 Å (O–H···O 117 to 147°). H5, H10, H12, H22, H27, H37 and H38 have 1 O at 0.96 Å, and face 1 O at 1.94 to 2.00 Å (O–H···O 168 to 177°). H6, H11 and H23 have 1 O at 0.96 Å, and face 1 O at 2.27 to 2.38 Å (O–H···O 148 to 152°). H7 to H9, H24 to H26, H33 to H36 and H39 to H47 have 1 O at 0.96 Å, and face 1 O at 2.01 to 2.23 Å (O–H···O 154 to 168°). H13, H20, H29 and H32 have 1 O at 0.96 Å, and face 2 O at 2.79 to 2.87 Å (O–H···O 113 to 128°, beyond van der Waals contact). H15 and H30 have 1 O at 0.96 Å, and face 2 O at 2.66 to 2.74 Å (O–H···O 117 to 118°). Si1 to Si17 have 4 O at 1.59 to 1.65 Å [SiO₄ tetrahedron, angles 101 to 116°]. O1 to O8, O18 to O32, O41 to O49, O59 to O65 and O83 to O90 have 1 H at 0.96 Å and 3 Mg at 2.01 to 2.13 Å. O9 to O17, O33 to O40, O66 to O74 and O76 to O82 have 2 Si at 1.62 to 1.65 Å (134 to 142° apart). O50 to O58 and O91 to O98 have 1 Si at 1.59 to 1.60 Å and 3 Mg at 2.12 to 2.21 Å. O75 has 2 Si at 1.61 Å (167° apart). The shortest Si–Si distance is 3.01 Å, Mg–Mg 3.03 Å and Mg–Si 3.25 Å.", "DFT ends in this structure both from the starting structure and from a learned potential's guess.", "Formation energy: −2.488 eV per atom, from hcp Mg (space group P6_3/mmc), H₂ molecules, Si (space group Fd-3m) and O₂ molecules.", "Magnetism: no moments survive from a start with parallel spins.", "Band gap (r²SCAN+D4): 5.16 eV, direct, at Γ. The valence bands are as high at the zone-boundary point k = (0.5, 0, 0), to within 0.01 eV. Here k is in the reciprocal axes of the conventional cell."]}, "run_times": {"this_calculation": ["The learned potential PET-MAD, first guess at the structure, which DFT may not use (291 atoms): 5.5 min on 4 vCPUs (AMD EPYC).", "r²SCAN+D4 single point, 3 runs (291 atoms): from 4.5 min (20 k-points) to 9.0 min (8 k-points, spin-polarised) on 16 vCPUs, summing to 22 min.", "r²SCAN+D4 relaxation, 2 runs (291 atoms): 3.3 min (8 k-points, 7 steps) and 8.8 min (9 k-points, 9 steps) on 16 vCPUs.", "r²SCAN+D4 single point with band energies, 2 runs (291 atoms, 8 k-points): 12 min (bands at 30 k-points) and 13 min (bands at 26 k-points) on 16 vCPUs (Intel Xeon).", "Together these used 16 vCPU-hours."]}}